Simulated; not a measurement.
{"formula": "Mg30AlVO32", "space_group": "P4/mmm", "property": "magnetic ground state among collinear orders", "method": {"name": "r²SCAN+U (U = 1 eV on V)", "program": "dft", "known_error": "On oxides and halides with a U in our tests, it told rightly whether a magnet has a net moment or is an antiferromagnet in 158 of 184, missed measured ordered moments by 0.3 μB on average, and gave an order to 10 of 11 that really have none. Its competing phases and elements may have used any of our builds. Put on one zero, their energies agreed within 0.13 meV per atom in nine of ten, but about one magnetic run in fifty ended in another state."}, "notes": ["The moments are spins alone, and a site's is that within a sphere whose radius is about 0.4 of its atom's shortest bond.", "The polarisation is averaged over about 0.1 eV.", "Moments that are too large can reverse the polarisation's sign, as they do in iron."], "caution": "Some of these results are doubtful; see the notes after them.", "values": {"magnetic_order": "ferromagnetic", "kind_of_order_is_decided_in_this_method": false, "net_moment_μB_per_formula_unit": 3.03, "magnetisation_T": 0.059, "site_moments_μB": {"V": 2.23}, "spin_polarisation_at_fermi_level_percent": 2, "list_of_orders": [{"order": "spins opposed in all of the V–V pairs at 8.44 Å", "energy_meV_per_magnetic_atom": -1.1}, {"order": "parallel spins", "energy_meV_per_magnetic_atom": 0}, {"order": "spins opposed in 2/3 of the V–V pairs at 8.44 Å", "energy_meV_per_magnetic_atom": 0.3}, {"order": "spins opposed in 1/3 of the V–V pairs at 8.44 Å", "energy_meV_per_magnetic_atom": 0.3}]}, "structure": {"cell": {"a": 8.444, "c": 8.444}, "sites": [["Mg", "1a", 0, 0, 0], ["Mg", "1c", 0.5, 0.5, 0], ["Mg", "2e", 0, 0.5, 0.5], ["Mg", "2f", 0, 0.5, 0], ["Mg", "4j", 0.2504, 0.2504, 0], ["Mg", "4k", 0.2504, 0.2504, 0.5], ["Mg", "8s", 0.2507, 0, 0.2492], ["Mg", "8t", 0.2499, 0.5, 0.2492], ["Al", "1b", 0, 0, 0.5], ["V", "1d", 0.5, 0.5, 0.5], ["O", "2g", 0, 0, 0.2651], ["O", "2h", 0.5, 0.5, 0.2459], ["O", "4i", 0, 0.5, 0.2519], ["O", "4l", 0.2475, 0, 0], ["O", "4m", 0.2342, 0, 0.5], ["O", "4n", 0.2489, 0.5, 0], ["O", "4o", 0.2434, 0.5, 0.5], ["O", "8r", 0.2496, 0.2496, 0.2506]], "relaxed_in": "r²SCAN+U (U = 1 eV on V)", "starting_structure": "a calculated one from the Materials Project"}, "ground_state": {"method": "r²SCAN+U", "program": "dft", "energy_above_hull_meV_per_atom": 58}, "notes_on_the_results": {"notes": ["By their coarse meshes of k-points, the list's energies can be several meV off.", "The lowest calculated mixture of competing phases rests on the fitted energy of V, with which that metal's compounds are usually off by 0.1 eV for each of its atoms, and seldom by over 0.3. Alloys and other metal-rich compounds of V are left out in r²SCAN+U, and one of them might lower the mixture.", "The magnetic order is undecided, since the lowest states are too close to rank with confidence. One of them has opposed spins and no net moment, and the values are for another.", "No state is clearly lower than this one, of those found from nine collinear starts. The list's distances and energies, per V, are from rougher runs with fewer k-points, on the structure relaxed from parallel spins. With the full k-points, and relaxed only where that promised a gain, the best other state lies 0.2 meV per V lower. That is so slight that parallel spins are shown by convention. The list leaves out the state without moments, which lies at +2744.", "The electrons with a U may settle in several states, and this is the lowest that a search found in this cell.", "The ground state's Fermi level lies about 1.2 eV above a gap of about 2.5 eV, with 1 electron between them for every 64 atoms.", "The crystal comes out as a metal with its U, which suits insulators: a U favours moments, and an order of charges or orbitals that would open a gap can be missed."]}}